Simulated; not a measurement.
{"formula": "HfZr2Pt4Sb4", "space_group": "I-42m", "property": "relaxed structure and formation energy", "method": {"name": "r²SCAN", "program": "our DFT code", "known_error": "On compounds other than oxides and halides in our tests, it missed measured formation enthalpies by 0.06 eV per atom and volumes by 1.6% on average. Its competing phases and elements may have used one too. Put on one zero, their energies agreed within 0.13 meV per atom in nine of ten, but about one magnetic run in fifty ended in another state."}, "notes": ["A learned potential took the relaxation's first steps, and DFT finished it. No distortion of lower symmetry was looked for, except any that an order of spins or orbitals brings, so the crystal may be unstable against one.", "The values with spin–orbit coupling rest on a further run, with no atom moved. All the others leave it out. In our tests on six compounds, our DFT code and VASP differed by 0.01 eV per atom on average in the coupling's effect on the formation energy.", "The hull is built from a list of measured and predicted phases of these elements, in the same method. Most of those were relaxed by a learned potential and then loosely by DFT, which in a few left the potential's cell as it was.", "In our tests the cohesive energies of 22 transition metals missed by 0.4 eV per atom on average, and a compound carries its elements' errors in proportion.", "A label such as Sb1 counts that element's sites, in the structure's order.", "The formation energy is relative to hcp Hf, ω-Zr (lower in r²SCAN than its usual form), fcc Pt and rhombohedral Sb.", "Our list of phases has no other structure of this formula, so none was compared.", "With spin–orbit coupling a gap in r²SCAN is usually too narrow, so it needn't be nearer the real one than the gap without."], "caution": "Some of these results are doubtful; see the notes after them.", "structure": {"cell": {"a": 6.37, "c": 12.532}, "sites": [["Hf", "2a", 0, 0, 0], ["Zr", "4d", 0, 0.5, 0.25], ["Pt", "8i", 0.2342, 0.2342, 0.1298], ["Sb", "4c", 0, 0.5, 0], ["Sb", "4e", 0, 0, 0.2661]], "relaxed_in": "r²SCAN", "before_relaxation": {"source": "a calculated one from the Open Quantum Materials Database", "space_group": "I-42m", "cell": {"a": 6.394, "c": 12.564}, "sites": [["Hf", "2a", 0, 0, 0], ["Zr", "4d", 0, 0.5, 0.25], ["Pt", "8i", 0.2339, 0.2339, 0.1289], ["Sb", "4c", 0, 0.5, 0], ["Sb", "4e", 0, 0, 0.2667]]}}, "values": {"formation_energy_eV_per_atom": -1.001, "energy_above_hull_meV_per_atom": 0, "cohesive_energy_eV_per_atom": 5.61, "band_gap_eV": 1.06, "gap_is_direct": false, "least_direct_gap_eV": 1.64, "density_g_per_cm3": 10.63, "volume_Å3_per_atom": 23.11, "magnetic_order": "none", "formation_energy_with_spin_orbit_eV_per_atom": -0.988, "band_gap_with_spin_orbit_eV": 0.93, "least_direct_gap_with_spin_orbit_eV": 1.49, "dimensions_of_bonding": 3, "is_polar": false, "nearest_neighbours_Å": {"Hf–Pt": 2.66, "Pt–Sb": 2.71, "Zr–Pt": 2.71}, "neighbours": {"Hf": "4 Pt at 2.66 Å and 6 Sb (4 at 3.19 and 2 at 3.34 Å)", "Zr": "4 Pt at 2.71 Å and 6 Sb (2 at 3.13 and 4 at 3.19 Å)", "Pt": "1 Hf at 2.66 Å, 2 Zr at 2.71 Å and 4 Sb (1 at 2.71, 1 at 2.73 and 2 at 2.78 Å)", "Sb1": "4 Pt at 2.78 Å, 2 Zr at 3.13 Å and 2 Hf at 3.19 Å", "Sb2": "4 Pt (2 at 2.71 and 2 at 2.73 Å), 4 Zr at 3.19 Å and 1 Hf at 3.34 Å"}, "lowest_mixture_of_other_formulas": [{"formula": "Zr3Pt4Sb4", "space_group": "I-42m", "share_of_atoms": 0.667, "formation_energy_eV_per_atom": -1.019, "structure_is_from": "OQMD"}, {"formula": "Hf3Pt4Sb4", "space_group": "I-42m", "share_of_atoms": 0.333, "formation_energy_eV_per_atom": -0.962, "structure_is_from": "OQMD"}], "energy_above_that_mixture_meV_per_atom": -1}, "notes_on_the_results": {"notes": ["The relaxed crystal is itself among the listed phases, one from OQMD.", "No moments survive from a start with parallel spins.", "The band gap is indirect, from the zone-boundary point k = (0.5, 0.5, 0.5) to the zone-boundary point k = (0, 0, 1). The least direct gap lies at a point near k = (0.07, 0, 0.5). Here k is in the reciprocal axes of the conventional cell.", "Without spin–orbit coupling, a narrow gap in r²SCAN of a compound of Sb, Te, Hg or Tl can be too wide as well as too narrow."]}, "run_times": {"relaxation_and_ground_state": ["The learned potential PET-MAD, first guess at the structure, which DFT may not use (11 atoms): 11 s on 4 vCPUs (AMD EPYC).", "Our DFT code, r²SCAN single point, 3 runs (11 atoms): from 13 s (3×3×3 k-mesh) to 27 s (32 k-points, spin-polarised) on 4 vCPUs (AMD EPYC), summing to 64 s.", "Our DFT code, r²SCAN relaxation (11 atoms, 32 k-points, 5 steps): 15 s on 4 vCPUs (AMD EPYC).", "Our DFT code, r²SCAN single point with band energies, 3 runs (11 atoms, 36 k-points): from 27 s (bands at 40 k-points) to 30 s (bands at 38 k-points) on 4 vCPUs (AMD EPYC), summing to 84 s.", "Our DFT code, r²SCAN+SOC single point with band energies, 2 runs (11 atoms, 3×3×3 k-mesh): 16 s (bands at 11 k-points) and 16 s (with a search for the band edges over many further k-points) on 16 vCPUs (AMD EPYC).", "Together these used 20 vCPU-minutes."]}}